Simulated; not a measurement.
{"formula": "Ru2IrGa4", "space_group": "I4/mmm", "property": "optical response and colour of a metal", "method": {"name": "r²SCAN", "program": "dft", "known_error": "In our tests on 21 metals, its reflectance near 633 nm missed the measured one by 4 percentage points in the median, but by 19 to 28 in copper, TiN and AuAl₂, and in an earlier test by 38 in VN."}, "notes": ["The spectrum is that of independent particles, without local fields or spin–orbit coupling. The free electrons' damping isn't calculated, but taken as 0.1 eV. The transitions between bands are smeared by 0.1 eV, and their lifetimes, which would smooth peaks and dips, are left out.", "A reflectance is a flat surface's at normal incidence, and the colour is that of its mirror reflection in daylight. They and ε are means over polarisations. The film is free-standing and has that mean ε, and the sunlight is AM1.5G. The sphere is far smaller than the wavelength, and a value for a range is a mean over photon energy.", "The lowest plasmon is taken as the first energy at which ε₁ rises through zero with an ε₂ under 2, or under 5 if that zero is sharp. The strongest peak of energy loss can lie far higher. Over 8 eV ε₁ often grazes zero, so the plasmon can be many eV wide, and another zero could have counted. Its energy hasn't been tested against measurement."], "structure": {"cell": {"a": 5.906, "c": 6.006}, "sites": [["Ru", "4c", 0, 0.5, 0], ["Ir", "2a", 0, 0, 0], ["Ga", "8f", 0.25, 0.25, 0.25]], "relaxed_in": "r²SCAN", "starting_structure": "a calculated one from the Alexandria database"}, "values": {"unscreened_plasma_energy_of_free_electrons_eV": 4.5, "least_unscreened_plasma_energy_over_polarisations_eV": 3.9, "polarisation_of_plasmon_and_onset": "across c", "lowest_plasmon_eV": 20.24, "interband_onset_eV": null, "reflectance_percent": {"450 nm": 58, "550 nm": 63, "633 nm": 57, "650 nm": 56}, "permittivity_at_633_nm": {"ε1": 5.2, "ε2": 29}, "interband_ε2": {"0.5 eV": 21, "0.75 eV": 17, "1 eV": 21, "1.25 eV": 23, "1.5 eV": 26, "2 eV": 30, "3 eV": 11, "5 eV": 6.2}, "colour_CIELAB": {"L*": 82, "a*": -4, "b*": 3, "C*": 5}, "sunlight_absorbed_by_an_opaque_piece_percent": 43, "daylight_through_a_10_nm_film_percent": 17, "width_of_hyperbolic_range_eV": 0.0, "absorption_of_a_small_sphere_in_water_um2_per_um3": {"400 to 700 nm": 16, "700 to 1350 nm": 4.7}, "mean_interband_ε2_from_800_to_2500_nm": 21}, "ground_state": {"method": "r²SCAN", "program": "dft", "energy_above_hull_meV_per_atom": 54, "magnetic_order": "none"}, "notes_on_the_results": {"notes": ["The free electrons' plasma energy is 4.50 eV (4.8 across c and 3.9 along c). The plasmon is given for light polarised across c, where the crystal conducts best. That polarisation's ε₁ first rises through zero at 0.95 eV, but with an ε₂ of 19 that is too damped to count as a plasmon. The lowest zero that is sharp, or has little loss, is the plasmon at 20.24 eV.", "Up to 8 eV, the mean ε₂ of the transitions between bands has local peaks of 30 at 2.0 eV and 14 at 6.9 eV. For light polarised across c, the ε₂ of the transitions between bands is already over 1 at 0.3 eV, the lowest energy that is looked at, so no onset is given. A clear window, in which it stays under 1 just above the plasmon, is looked for only where the plasmon lies under 5 eV.", "Between 0.5 and 5 eV, a small sphere of it in water absorbs with its most prominent peak at 3.57 eV, where its cross-section for each volume is 51 μm² per μm³ and ε is −0.34 + 5.8i for the polarisation that absorbs most. The sphere's plasmon needs ε₁ near −3.5 and a small ε₂.", "From 3.62 eV to 3.98 eV, ε₁ is negative for one polarisation and positive for another, and that is the widest of several such stretches. But to count as hyperbolic it has to be larger in size than ε₂ in both, and no such range is 0.05 eV wide. Within that stretch it comes nearest at 3.81 eV, where ε is 1.2 + 5.4i across c and −1.4 + 6.3i along c."]}, "run_times": {"this_property": ["r²SCAN single point with independent-particle optics (7 atoms, 576 k-points, 288-point k-mesh for the optics, 101 bands, k·p interpolation between the k-points): 68 s on 4 vCPUs (AMD EPYC)."]}}